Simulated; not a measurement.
{"formula": "Mg2ZnS3", "space_group": "Cc", "property": "infrared spectrum", "method": {"name": "r²SCAN, from the harmonic vibrations at Γ and the Born charges", "program": "dft", "known_error": "In our tests of r²SCAN on 200 measured infrared and Raman lines of 41 crystals, half of the frequencies were within 1.6% and nine in ten within 7%, soft ones worst, but no intensity was compared with a measurement."}, "notes": ["By symmetry, the optical modes are 16A′ + 17A″, seen in both Raman and infrared spectra.", "Only a few kinds of bond are examined in naming a mode's motion, so it may also stretch others.", "The lines are at their harmonic, transverse frequencies. Stability away from Γ wasn't calculated. Intensities are areas, averaged over directions and for a mole of the formula as it's written. A relative one has the largest as 100. Brackets give the direction of the field that is absorbed. Only the main shares of the kinetic energy are given.", "The remaining notes are on the crystal's structure and ground state.", "The gap in r²SCAN is typically 20 to 30% too narrow, by our tests."], "caution": "Some of these results are doubtful; see the notes after them.", "values": {"infrared_active_lines": 33, "strongest_line_cm-1": 345, "its_intensity_km_per_mol": 399, "total_intensity_km_per_mol": 2086, "highest_polar_longitudinal_frequency_cm-1": 418, "lines": [{"frequency_cm-1": 78, "symmetry": "A″ (∥ b)", "relative_intensity": 0, "raman_active": true, "kinetic_energy": "Zn 47%, S 36%, Mg 17%"}, {"frequency_cm-1": 79, "symmetry": "A′ (⊥ b)", "relative_intensity": 0, "raman_active": true, "kinetic_energy": "Zn 44%, S 37%, Mg 19%"}, {"frequency_cm-1": 100, "symmetry": "A″ (∥ b)", "relative_intensity": 0, "raman_active": true, "kinetic_energy": "Zn 50%, S 31%, Mg 20%"}, {"frequency_cm-1": 106, "symmetry": "A′ (⊥ b)", "relative_intensity": 0, "raman_active": true, "kinetic_energy": "Zn 37%, S 35%, Mg 28%"}, {"frequency_cm-1": 112, "symmetry": "A′ (⊥ b)", "relative_intensity": 0, "raman_active": true, "kinetic_energy": "S 41%, Mg 35%, Zn 24%"}, {"frequency_cm-1": 122, "symmetry": "A″ (∥ b)", "relative_intensity": 0, "raman_active": true, "kinetic_energy": "S 41%, Mg 36%, Zn 23%"}, {"frequency_cm-1": 143, "symmetry": "A″ (∥ b)", "relative_intensity": 1, "raman_active": true, "kinetic_energy": "Zn 41%, S 31%, Mg 28%"}, {"frequency_cm-1": 147, "symmetry": "A′ (⊥ b)", "relative_intensity": 0, "raman_active": true, "kinetic_energy": "S 35%, Mg 33%, Zn 31%"}, {"frequency_cm-1": 159, "symmetry": "A′ (⊥ b)", "relative_intensity": 1, "raman_active": true, "kinetic_energy": "S 41%, Mg 38%, Zn 21%"}, {"frequency_cm-1": 160, "symmetry": "A″ (∥ b)", "relative_intensity": 0, "raman_active": true, "kinetic_energy": "S 41%, Mg 39%, Zn 20%"}, {"frequency_cm-1": 229, "symmetry": "A″ (∥ b)", "relative_intensity": 1, "raman_active": true, "kinetic_energy": "Zn 36%, S 35%, Mg 29%"}, {"frequency_cm-1": 231, "symmetry": "A′ (⊥ b)", "relative_intensity": 11, "raman_active": true, "kinetic_energy": "S 42%, Zn 33%, Mg 25%", "motion": "stretches Zn–S"}, {"frequency_cm-1": 243, "symmetry": "A′ (⊥ b)", "relative_intensity": 5, "raman_active": true, "kinetic_energy": "S 53%, Mg 29%, Zn 18%"}, {"frequency_cm-1": 244, "symmetry": "A″ (∥ b)", "relative_intensity": 0, "raman_active": true, "kinetic_energy": "S 55%, Mg 27%, Zn 18%"}, {"frequency_cm-1": 266, "symmetry": "A″ (∥ b)", "relative_intensity": 13, "raman_active": true, "kinetic_energy": "S 57%, Mg 27%, Zn 16%", "motion": "stretches Zn–S"}, {"frequency_cm-1": 282, "symmetry": "A′ (⊥ b)", "relative_intensity": 24, "raman_active": true, "kinetic_energy": "S 81%", "motion": "stretches Zn–S"}, {"frequency_cm-1": 282, "symmetry": "A″ (∥ b)", "relative_intensity": 11, "raman_active": true, "kinetic_energy": "S 86%", "motion": "stretches Zn–S"}, {"frequency_cm-1": 284, "symmetry": "A′ (⊥ b)", "relative_intensity": 34, "raman_active": true, "kinetic_energy": "S 83%", "motion": "stretches Zn–S"}, {"frequency_cm-1": 292, "symmetry": "A″ (∥ b)", "relative_intensity": 11, "raman_active": true, "kinetic_energy": "S 89%", "motion": "stretches Zn–S"}, {"frequency_cm-1": 296, "symmetry": "A′ (⊥ b)", "relative_intensity": 14, "raman_active": true, "kinetic_energy": "S 93%", "motion": "stretches Zn–S"}, {"frequency_cm-1": 303, "symmetry": "A″ (∥ b)", "relative_intensity": 4, "raman_active": true, "kinetic_energy": "S 90%", "motion": "stretches Zn–S and Mg–S"}, {"frequency_cm-1": 328, "symmetry": "A′ (⊥ b)", "relative_intensity": 86, "raman_active": true, "kinetic_energy": "Mg 63%, S 36%", "motion": "stretches Mg–S"}, {"frequency_cm-1": 330, "symmetry": "A″ (∥ b)", "relative_intensity": 12, "raman_active": true, "kinetic_energy": "Mg 58%, S 42%", "motion": "stretches Mg–S"}, {"frequency_cm-1": 333, "symmetry": "A″ (∥ b)", "relative_intensity": 34, "raman_active": true, "kinetic_energy": "Mg 63%, S 37%", "motion": "stretches Mg–S"}, {"frequency_cm-1": 334, "symmetry": "A′ (⊥ b)", "relative_intensity": 9, "raman_active": true, "kinetic_energy": "Mg 63%, S 36%", "motion": "stretches Mg–S"}, {"frequency_cm-1": 340, "symmetry": "A′ (⊥ b)", "relative_intensity": 36, "raman_active": true, "kinetic_energy": "Mg 55%, S 45%", "motion": "stretches Mg–S"}, {"frequency_cm-1": 341, "symmetry": "A″ (∥ b)", "relative_intensity": 56, "raman_active": true, "kinetic_energy": "Mg 54%, S 46%", "motion": "stretches Mg–S"}, {"frequency_cm-1": 345, "symmetry": "A′ (⊥ b)", "relative_intensity": 100, "raman_active": true, "kinetic_energy": "Mg 54%, S 46%", "motion": "stretches Mg–S"}, {"frequency_cm-1": 346, "symmetry": "A″ (∥ b)", "relative_intensity": 0, "raman_active": true, "kinetic_energy": "Mg 53%, S 47%", "motion": "stretches Mg–S"}, {"frequency_cm-1": 349, "symmetry": "A′ (⊥ b)", "relative_intensity": 16, "raman_active": true, "kinetic_energy": "S 53%, Mg 46%", "motion": "stretches Mg–S"}, {"frequency_cm-1": 352, "symmetry": "A″ (∥ b)", "relative_intensity": 14, "raman_active": true, "kinetic_energy": "Mg 57%, S 43%", "motion": "stretches Mg–S"}, {"frequency_cm-1": 353, "symmetry": "A″ (∥ b)", "relative_intensity": 17, "raman_active": true, "kinetic_energy": "Mg 50%, S 50%", "motion": "stretches Mg–S"}, {"frequency_cm-1": 356, "symmetry": "A′ (⊥ b)", "relative_intensity": 11, "raman_active": true, "kinetic_energy": "S 51%, Mg 49%", "motion": "stretches Mg–S"}]}, "structure": {"cell": {"a": 6.821, "b": 11.833, "c": 6.811, "beta": 109.32}, "sites": [["Mg", "4a", 0, 0.0836, 0], ["Mg", "4a", 0.001, 0.2529, 0.5003], ["Zn", "4a", 0.0017, 0.4187, 0.0016], ["S", "4a", 0.3662, 0.4156, 0.1202], ["S", "4a", 0.3795, 0.2439, 0.6211], ["S", "4a", 0.3816, 0.0777, 0.1346]], "relaxed_in": "r²SCAN", "starting_structure": "a calculated one from the Alexandria database"}, "ground_state": {"method": "r²SCAN", "program": "dft", "energy_above_hull_meV_per_atom": 31, "magnetic_order": "none"}, "notes_on_the_results": {"notes": ["The second strongest line, at 328 cm⁻¹, is 86% as strong as the strongest, so a small error could make them change places.", "The Born charges, as means over directions and each element's atoms, are 1.92 for Mg, 1.95 for Zn and −1.93 for S."]}, "run_times": {"this_property": ["r²SCAN DFPT Γ-point phonons, permittivity and Born charges with their ground state (12 atoms, 36 k-points, further k-points of its own for the field's response): 44 s on 16 vCPUs (AMD EPYC)."]}}